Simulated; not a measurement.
{"formula": "Na2TlBO3", "space_group": "Pmmn", "property": "effective masses", "method": {"name": "r²SCAN without spin–orbit coupling or phonons, as the bare bands' conductivity masses, averaged over each edge's carriers at 300 K", "program": "The DFT code and BoltzTraP2 26.3.1", "known_error": "Without spin–orbit coupling, masses in compounds of Tl, Pb, Bi, Po or At can be far off, and in our tests on two lead chalcogenides were about four times the measured ones or more."}, "notes": ["A carrier's mass is the harmonic mean over directions.", "The distance to the next band is the least at one k-point, among the states within 0.1 eV of the edge.", "Spin–orbit coupling on its heavy atoms can change the masses markedly.", "Coordinates of k are in the reciprocal axes of the conventional cell.", "The remaining notes are on the crystal's structure and ground state.", "The gap in r²SCAN is typically 20 to 30% too narrow, by our tests.", "With spin–orbit coupling a gap in r²SCAN is usually too narrow, so it needn't be nearer the real one than the gap without."], "values": {"electron_mass_mₑ": 0.67, "electron_masses_by_direction_mₑ": {"along b": 0.31, "along a": 0.93, "along c": 4.8}, "electron_density_of_states_mass_mₑ": 1.6, "effective_density_of_conduction_states_at_300_K_per_cm3": 5.1e+19, "conduction_bottom_at": "zone-boundary point k = (0.5, 0.5, 0)", "distance_to_the_next_conduction_band_eV": 0.0, "hole_mass_mₑ": 0.91, "hole_masses_by_direction_mₑ": {"along a": 0.41, "along b": 1.9, "along c": 2.9}, "hole_density_of_states_mass_mₑ": 1.9, "effective_density_of_valence_states_at_300_K_per_cm3": 6.8e+19, "valence_top_at": "zone-boundary point k = (0.5, 0.5, 0)", "distance_to_the_next_valence_band_eV": 0.0}, "structure": {"origin_choice": 2, "cell": {"a": 5.596, "b": 6.061, "c": 5.589}, "sites": [["Na", "4e", 0.25, 0.5196, 0.1088], ["Tl", "2a", 0.25, 0.25, 0.5716], ["B", "2b", 0.25, 0.75, 0.6849], ["O", "2b", 0.25, 0.75, 0.4386], ["O", "4f", 0.5371, 0.25, 0.1856]], "relaxed_in": "r²SCAN", "starting_structure": "a calculated one, made by putting other elements into a structure from the Materials Project or the Crystallography Open Database and relaxing it with the learned potential PET-OMat"}, "ground_state": {"method": "r²SCAN", "program": "dft", "energy_above_hull_meV_per_atom": 15, "magnetic_order": "none"}, "notes_on_the_results": {"notes": ["Two bands meet at the conduction bottom, to within 5 meV.", "Two bands meet at the valence top, to within 5 meV."]}, "run_times": {"this_property": ["r²SCAN single point with band energies (14 atoms, 54 k-points, bands at 63 k-points): 13 s on 4 vCPUs (Intel Xeon).", "r²SCAN single point with band energies, 5 runs (14 atoms, 54 k-points): from 9 s to 24 s (both of those: bands at 320 k-points) on 16 vCPUs (Intel Xeon), summing to 74 s.", "BoltzTraP2, band interpolation and Boltzmann transport (14 atoms, 4 bands, 802 irreducible k-points): 28 s on 4 vCPUs (AMD EPYC).", "Together these used 22 vCPU-minutes."]}}